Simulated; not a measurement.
{"formula": "NaLaScNbO6", "space_group": "C2/m", "property": "effective masses", "method": {"name": "r²SCAN without spin–orbit coupling or phonons, as the bare bands' conductivity masses, averaged over each edge's carriers at 300 K", "program": "The DFT code and BoltzTraP2 26.3.1", "known_error": "We have no test on bands as narrow as its holes', whose masses depend strongly on the functional, and whose real carriers often hop as small polarons, while in our tests the electrons' masses of 12 semiconductors were 8% off HSE06's."}, "notes": ["A carrier's mass is the harmonic mean over directions.", "The distance to the next band is the least at one k-point, among the states within 0.1 eV of the edge.", "Values are capped at 50 mₑ. A heavier mass is only rough, and the interpolation's noise can make it far too light.", "Coordinates of k are in the reciprocal axes of the conventional cell.", "The remaining notes are on the crystal's structure and ground state.", "In a wide-gap oxide of Ti, V, Nb, Ta, Mo or W, the gap in r²SCAN is typically 0 to 15% below the measured edge of absorption, by our tests."], "values": {"electron_mass_mₑ": 0.94, "electron_masses_by_direction_mₑ": {"along b": 0.63, "along a": 0.64, "along c": "over 50"}, "electron_density_of_states_mass_mₑ": 1.9, "effective_density_of_conduction_states_at_300_K_per_cm3": 6.6e+19, "conduction_bottom_at": "zone-boundary point k = (0, 0, 0.5)", "distance_to_the_next_conduction_band_eV": 0.05, "hole_mass_mₑ": 3.5, "hole_masses_by_direction_mₑ": {"along b": 2.1, "at 10° from c": 4.0, "at 10° from the normal to the bc plane": 8.1}, "hole_density_of_states_mass_mₑ": 6.7, "effective_density_of_valence_states_at_300_K_per_cm3": 4.3e+20, "valence_top_at": "near k = (0, 0.8, 0)", "distance_to_the_next_valence_band_eV": 0.07}, "structure": {"cell": {"a": 7.925, "b": 8.019, "c": 8.026, "beta": 90.11}, "sites": [["Na", "4g", 0, 0.247, 0], ["La", "4h", 0, 0.2455, 0.5], ["Sc", "4i", 0.2517, 0, 0.7553], ["Nb", "4i", 0.2491, 0, 0.2351], ["O", "4i", 0.008, 0, 0.2022], ["O", "4i", 0.1885, 0, 0.4984], ["O", "4i", 0.3086, 0, 0.0083], ["O", "4i", 0.4939, 0, 0.3163], ["O", "8j", 0.2515, 0.2431, 0.2758]], "relaxed_in": "r²SCAN", "starting_structure": "a calculated one from the Materials Project"}, "ground_state": {"method": "r²SCAN", "program": "dft", "energy_above_hull_meV_per_atom": 0, "magnetic_order": "none"}, "notes_on_the_results": {"notes": ["Electrons, whose edge lies at the zone-boundary point k = (0, 0, 0.5): 0.63 mₑ along b, 0.64 along a and 98 along c, with a harmonic mean of 0.94. Their density-of-states mass, with all bands and valleys, is 1.91 mₑ. At the edge's own wavevector, the next band lies 0.10 eV higher. Among the states within 0.1 eV of the edge, that vertical distance falls to about 0.05 eV."]}, "run_times": {"this_property": ["r²SCAN single point with band energies, 5 runs (20 atoms, 32 k-points): from 12 s (bands at 320 k-points) to 28 s (bands at 287 k-points) on 16 vCPUs, summing to 85 s.", "r²SCAN single point with band energies (20 atoms, 32 k-points, bands at 1 k-point): 18 s on 4 vCPUs (Intel Xeon).", "BoltzTraP2, band interpolation and Boltzmann transport (20 atoms, 10 bands, 574 irreducible k-points): 10 s on 4 vCPUs (AMD EPYC).", "Together these used 25 vCPU-minutes."]}}